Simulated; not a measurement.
{"formula": "RbTl2Zn2F7", "space_group": "I4/mmm", "property": "phonon spectrum", "method": {"name": "harmonic phonons by finite displacements in r²SCAN", "program": "Our DFT code for the forces and phonopy 4.13 for the interpolation, with our own scripts for the force constants and sums", "known_error": "In our tests of r²SCAN, 11 of 136 crystals with a measured structure had an imaginary mode, and in 7 crystals whose lowest mode was at 20i to 73i cm⁻¹, VASP's lay within 9 cm⁻¹ of it."}, "notes": ["The LO–TO splitting is from Born charges and ε∞ found by perturbation theory in our DFT code with r²SCAN.", "The optical frequencies at Γ are without the shift of the longitudinal modes.", "The zone's boundary is listed only where a wave doubles the cell.", "The dispersion's lines are in the reciprocal axes of the conventional cell, and run from Γ up to the wave that doubles the primitive cell. A point with * is interpolated, which is least sure for the lowest branches, and can make a real mode imaginary. At ζ = 0 the longitudinal modes have their shift for that direction. On a superlattice under 10 Å across, a low mode with * can be off by half or more, as one was in our test of HfVGe. Here the interpolation may well make the lowest modes too soft.", "A negative frequency is an imaginary one.", "Wavevectors q are in the reciprocal axes of the conventional cell.", "The vibrations are calculated without spin–orbit coupling, which can shift them with such heavy atoms.", "The remaining notes are on the crystal's structure and ground state.", "Without spin–orbit coupling, the gap in r²SCAN of a halide of Tl or Pb is typically about 10% too narrow.", "With spin–orbit coupling a gap in r²SCAN is usually too narrow, so it needn't be nearer the real one than the gap without."], "caution": "Some of these results are doubtful; see the notes after them.", "values": {"has_imaginary_modes": null, "highest_frequency_cm-1": 488, "optical_frequencies_at_gamma_cm-1": [32, 32, 40, 40, 60, 69, 69, 78, 104, 104, 122, 130, 130, 137, 137, 146, 174, 174, 178, 180, 180, 183, 202, 202, 224, 280, 360, 379, 381, 381, 383, 383, 389], "highest_longitudinal_frequency_at_gamma_cm-1": 434, "frequencies_at_zone_boundary_cm-1": {"q = (0, 0, 1)": [-6, -6, 24, 24, 39, 40, 40, 52, 76, 76, 85, 101, 101, 127, 134, 134, 134, 134, 153, 174, 174, 178, 179, 179, 183, 202, 202, 282, 286, 358, 381, 381, 383, 383, 401, 430], "q = (1/2, 0, 1/2)": [31, 31, 41, 41, 59, 62, 93, 93, 99, 103, 106, 110, 112, 129, 150, 161, 162, 173, 178, 180, 180, 187, 190, 203, 217, 225, 241, 261, 262, 295, 314, 363, 377, 379, 431, 449], "q = (1/2, 1/2, 0)": [41, 41, 47, 48, 48, 48, 76, 83, 84, 92, 98, 100, 103, 104, 104, 129, 156, 159, 170, 193, 195, 216, 216, 227, 227, 230, 248, 248, 251, 251, 255, 255, 320, 358, 475, 488]}, "dispersion_cm-1": {"(ζ, 0, 0)": {"ζ = 0": [0, 0, 0, 32, 32, 40, 58, 60, 69, 69, 78, 104, 118, 122, 130, 130, 137, 146, 150, 174, 178, 180, 180, 183, 188, 202, 224, 280, 282, 360, 379, 381, 381, 383, 389, 421], "ζ = 1/2*": [31, 31, 41, 42, 59, 62, 93, 93, 99, 103, 107, 110, 112, 129, 150, 161, 162, 173, 177, 180, 180, 187, 189, 203, 217, 225, 242, 255, 268, 293, 316, 362, 377, 379, 431, 449], "ζ = 1": [-6, -6, 24, 24, 39, 40, 40, 52, 76, 76, 85, 101, 101, 127, 134, 134, 134, 134, 153, 174, 174, 178, 179, 179, 183, 202, 202, 282, 286, 358, 381, 381, 383, 383, 401, 430]}, "(ζ, ζ, 0)": {"ζ = 0": [0, 0, 0, 32, 32, 40, 58, 60, 69, 69, 78, 104, 118, 122, 130, 130, 137, 146, 150, 174, 178, 180, 180, 183, 188, 202, 224, 280, 282, 360, 379, 381, 381, 383, 389, 421], "ζ = 1/4*": [35, 39, 42, 42, 43, 56, 78, 84, 98, 104, 113, 115, 119, 128, 134, 138, 150, 159, 173, 174, 184, 190, 193, 194, 209, 233, 235, 250, 280, 283, 331, 333, 334, 363, 456, 468], "ζ = 1/2": [41, 41, 47, 48, 48, 48, 76, 83, 84, 92, 98, 100, 103, 104, 104, 129, 156, 159, 170, 193, 195, 216, 216, 227, 227, 230, 248, 248, 251, 251, 255, 255, 320, 358, 475, 488]}, "(0, 0, ζ)": {"ζ = 0": [0, 0, 0, 32, 32, 40, 40, 60, 69, 69, 95, 104, 104, 130, 130, 130, 137, 137, 146, 174, 174, 178, 180, 180, 183, 202, 202, 280, 286, 378, 379, 381, 381, 383, 383, 434], "ζ = 1/2*": [-4, -4, 24, 28, 28, 40, 40, 58, 73, 73, 90, 103, 103, 128, 131, 131, 136, 136, 150, 174, 174, 178, 179, 179, 183, 202, 202, 281, 286, 364, 381, 381, 383, 383, 393, 432], "ζ = 1": [-6, -6, 24, 24, 39, 40, 40, 52, 76, 76, 85, 101, 101, 127, 134, 134, 134, 134, 153, 174, 174, 178, 179, 179, 183, 202, 202, 282, 286, 358, 381, 381, 383, 383, 401, 430]}}, "density_of_states": {"bin_width_cm-1": 25, "percent_of_modes": [1, 13, 5, 8, 12, 8, 7, 11, 6, 5, 4, 4, 2, 2, 5, 1, 0, 2, 3, 1], "percent_imaginary": "<0.1"}, "mean_frequency_cm-1": null, "zero_point_energy_meV_per_atom": null, "vibrational_entropy_J_per_K_mol_atoms": null, "isochoric_heat_capacity_J_per_K_mol_atoms": null}, "structure": {"cell": {"a": 4.105, "c": 22.164}, "sites": [["Rb", "2a", 0, 0, 0], ["Tl", "4e", 0, 0, 0.1857], ["Zn", "4e", 0, 0, 0.4071], ["F", "2b", 0, 0, 0.5], ["F", "4e", 0, 0, 0.3174], ["F", "8g", 0, 0.5, 0.0926]], "relaxed_in": "r²SCAN", "starting_structure": "a calculated one, made by putting other elements into a structure from the Materials Project or the Crystallography Open Database and relaxing it with the learned potential PET-OMat"}, "ground_state": {"method": "r²SCAN", "program": "our DFT code", "energy_above_hull_meV_per_atom": 0, "magnetic_order": "none"}, "notes_on_the_results": {"notes": ["The force constants are from frozen waves at 4 distinct wavevectors, on a superlattice that is at least 8 Å across. One more wave was calculated, where the interpolation was imaginary.", "It isn't settled whether any mode is imaginary. The lowest calculated mode is 6i cm⁻¹ at the zone-boundary point q = (0, 0, 1). That mode's stiffness is within the calculation's noise of zero. It has 32% of its kinetic energy on F, 26% on Tl, 25% on Zn and 18% on Rb, and moves the atoms mostly perpendicular to c. F moves furthest.", "The sums over the modes don't count as values, since they need every mode to be real, which is in doubt. With every imaginary mode taken as a real one of the same size, the sums over the zone give a mean frequency of 182 cm⁻¹, a zero-point energy of 33.8 meV per atom, and at 298 K an entropy of 35.0 and a heat capacity of 23.0 J/(K·mol of atoms)."]}, "run_times": {"this_property": ["Our DFT code, r²SCAN single point, 14 runs (12 atoms): from 18 s (147 k-points) to 36 s (72 k-points) on 4 vCPUs (Intel Xeon), summing to 6.5 min.", "Our DFT code, r²SCAN single point, 37 runs: from 5 s (24 atoms, 36 k-points) to 49 s (36 atoms, 49 k-points) on 16 vCPUs, summing to 9.6 min.", "Our DFT code, r²SCAN DFPT permittivity and Born charges with their ground state (12 atoms, 49 k-points, further k-points of its own for the field's response): 32 s on 4 vCPUs (Intel Xeon).", "phonopy, phonon spectrum and thermal properties from given force constants (12 atoms): 4 s on 4 vCPUs (AMD EPYC).", "phonopy, phonon density of states from given force constants (12 atoms): 3 s on 4 vCPUs (AMD EPYC).", "phonopy, phonon dispersion from given force constants (12 atoms): 2 s on 4 vCPUs (AMD EPYC).", "Together these used 3.0 vCPU-hours."]}}